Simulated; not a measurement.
{"formula": "V3S", "space_group": "I-42m", "property": "optical response and colour of a metal", "method": {"name": "r²SCAN", "program": "dft", "known_error": "In our tests on 21 metals, its reflectance near 633 nm missed the measured one by 4 percentage points in the median, but by 19 to 28 in copper, TiN and AuAl₂, and in an earlier test by 38 in VN."}, "notes": ["The spectrum is that of independent particles, without local fields or spin–orbit coupling. The free electrons' damping isn't calculated, but taken as 0.1 eV. The transitions between bands are smeared by 0.1 eV, and their lifetimes, which would smooth peaks and dips, are left out.", "A reflectance is a flat surface's at normal incidence, and the colour is that of its mirror reflection in daylight. They and ε are means over polarisations. The film is free-standing and has that mean ε, and the sunlight is AM1.5G. The sphere is far smaller than the wavelength, and a value for a range is a mean over photon energy.", "The lowest plasmon is taken as the first energy at which ε₁ rises through zero with an ε₂ under 2, or under 5 if that zero is sharp. The strongest peak of energy loss can lie far higher. Over 8 eV ε₁ often grazes zero, so the plasmon can be many eV wide, and another zero could have counted. Its energy hasn't been tested against measurement.", "The remaining notes are on the crystal's structure and ground state.", "A real form can lie above another if it is made at high pressure or temperature. DFT can also misrank two forms, as r²SCAN puts rutile above anatase, and hcp Co above bcc."], "values": {"unscreened_plasma_energy_of_free_electrons_eV": 1.95, "least_unscreened_plasma_energy_over_polarisations_eV": 1.7, "polarisation_of_plasmon_and_onset": "along c", "lowest_plasmon_eV": 23.33, "interband_onset_eV": null, "reflectance_percent": {"450 nm": 59, "550 nm": 61, "633 nm": 63, "650 nm": 64}, "permittivity_at_633_nm": {"ε1": -3.2, "ε2": 34}, "interband_ε2": {"0.5 eV": 77, "0.75 eV": 80, "1 eV": 60, "1.25 eV": 48, "1.5 eV": 43, "2 eV": 33, "3 eV": 20, "5 eV": 8.9}, "plasmonic_quality_−ε1/ε2_at_633_nm": 0.09, "colour_CIELAB": {"L*": 83, "a*": 0, "b*": 2, "C*": 2}, "sunlight_absorbed_by_an_opaque_piece_percent": 36, "daylight_through_a_10_nm_film_percent": 14, "width_of_hyperbolic_range_eV": 0.0, "absorption_of_a_small_sphere_in_water_um2_per_um3": {"400 to 700 nm": 10, "700 to 1350 nm": 3.1}, "mean_interband_ε2_from_800_to_2500_nm": 62}, "structure": {"cell": {"a": 9.399, "c": 4.523}, "sites": [["V", "8f", 0.3578, 0, 0], ["V", "8i", 0.0914, 0.0914, 0.2382], ["V", "8i", 0.2002, 0.2002, 0.7402], ["S", "8g", 0.2882, 0, 0.5]], "relaxed_in": "r²SCAN", "starting_structure": "a measured one from the Crystallography Open Database"}, "ground_state": {"method": "r²SCAN", "program": "dft", "energy_above_hull_meV_per_atom": 43, "magnetic_order": "none"}, "notes_on_the_results": {"notes": ["The free electrons' plasma energy is 1.95 eV (1.7 across c and 2.4 along c). The plasmon is given for light polarised along c, where the crystal conducts best. That polarisation's ε₁ first rises through zero at 0.20 eV, but with an ε₂ of 147 that is too damped to count as a plasmon. The lowest zero that is sharp, or has little loss, is the plasmon at 23.33 eV. By axis, the lowest plasmons are: 7.39 eV across c and none under 8 eV (a zero at 0.20 eV is too damped) along c.", "For light polarised along c, the ε₂ of the transitions between bands is already over 1 at 0.3 eV, the lowest energy that is looked at, so no onset is given. A clear window, in which it stays under 1 just above the plasmon, is looked for only where the plasmon lies under 5 eV.", "At 633 nm, depending on the polarisation, it reflects 62% across c and 65% along c, a contrast of 3 points.", "The absorption of a small sphere of it in water has no strong, clear peak between 0.5 and 5 eV, but rises to 59 μm² per μm³ by 5 eV. The sphere's plasmon needs ε₁ near −3.5 and a small ε₂.", "From 7.58 eV to 7.94 eV, ε₁ is negative for one polarisation and positive for another, and that is the widest of several such stretches. But to count as hyperbolic it has to be larger in size than ε₂ in both, and no such range is 0.05 eV wide. Within that stretch it comes nearest at 7.74 eV, where ε is 0.15 + 5.2i across c and −0.17 + 5.8i along c.", "The remaining notes are on the crystal's structure and ground state.", "Another structure of this formula, one from the Materials Project in space group P4_2/nbc, lies 12 meV per atom below the crystal."]}, "run_times": {"this_property": ["r²SCAN single point with independent-particle optics (16 atoms, 320 k-points, 124 empty bands): 79 min on 4 vCPUs (AMD EPYC)."]}}